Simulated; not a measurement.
{"formula": "Ti6In2N", "space_group": "I4/mmm", "property": "electric field gradients and quadrupole couplings", "method": {"name": "r²SCAN", "program": "dft", "known_error": "In our tests on 74 crystals, none a known magnet or with a U, 83 quadrupole couplings lay typically 10% from the measured ones, but small ones can be far off, and in four salts with nearly degenerate d orbitals Fe's Mössbauer splittings were mostly 1.6 to 3 times too large."}, "notes": ["The gradients are for atoms at rest. Vzz is the tensor's principal value of largest size. A coupling is the size of eQVzz/h, for the isotope's tabulated quadrupole moment Q (Stone, IAEA, INDC(NDS)-0833, 2021). A site's number counts its element's sites in the structure's order.", "Spin–orbit coupling is left out, which can move the gradients at and beside In. In our tests it moved some heavy elements' by next to nothing, and Bi's in Bi₂Se₃ by over half.", "The gradients are those of the magnetic state, whose order, uneven filling of the orbitals or slight distortion can give a site a gradient or an asymmetry that the structure's symmetry forbids. Where it makes a site's atoms differ, the largest is given. An NQR line leaves out the hyperfine field of that order, which would split it.", "The remaining notes are on the crystal's structure and ground state.", "r²SCAN can give a metal moments that are too large, or that the real one lacks, and can choose the wrong order."], "caution": "Some of these results are doubtful; see the notes after them.", "values": {"sites": {"Ti1": {"Vzz_1e21_V_per_m2": -5.82, "asymmetry": 0.0, "isotope": "49Ti", "quadrupole_coupling_size_MHz": 34.8, "highest_NQR_line_MHz": 7.45}, "Ti2": {"Vzz_1e21_V_per_m2": -7.11, "asymmetry": 0.17, "isotope": "49Ti", "quadrupole_coupling_size_MHz": 42.5, "highest_NQR_line_MHz": 9.08}, "In": {"Vzz_1e21_V_per_m2": -0.02}, "N": {"Vzz_1e21_V_per_m2": -0.36, "asymmetry": 0.0, "isotope": "14N", "quadrupole_coupling_size_MHz": 0.178, "highest_NQR_line_MHz": 0.134}}}, "structure": {"cell": {"a": 6.122, "c": 7.752}, "sites": [["Ti", "4e", 0, 0, 0.2731], ["Ti", "8h", 0.2452, 0.2452, 0], ["In", "4d", 0, 0.5, 0.25], ["N", "2a", 0, 0, 0]], "relaxed_in": "r²SCAN", "starting_structure": "a calculated one from the Alexandria database"}, "ground_state": {"method": "r²SCAN", "program": "dft", "energy_above_hull_meV_per_atom": 38, "magnetic_order": "ferromagnetic"}, "notes_on_the_results": {"notes": ["At In, a coarser mesh of k-points changes the gradient by 25%.", "By Löwdin's projections, In's p orbital along the axis of Vzz holds 0.94 electrons, and the two across it 0.99 each on average. These counts move charge from anions to cations, so they compare only between sites with like neighbours, and to about 0.03 electron. In our tests an imbalance of under 0.2 electron followed the gradient poorly.", "At Ti1, Ti2 and N, a coarser mesh of k-points may change the gradient by up to a quarter, or by 0.04 × 10²¹ V/m² where it is small.", "At In the asymmetry comes out as 0.00, with Vzz along c, and 115In's coupling and highest NQR line as 0.376 and 0.063 MHz. Only Vzz is given as a value, and it shows only that the gradient is near zero, since in a metal so small a one may be mostly the k-mesh's noise.", "The remaining notes are on the crystal's structure and ground state.", "The crystal's relaxation began in space group Fm-3m with 9 atoms in the primitive cell, and didn't keep that symmetry.", "The crystal lies 38 meV per atom above another structure of this formula, one built by analogy with a form of Ti₆In₂O, in space group P-3m1."]}, "run_times": {"this_property": ["r²SCAN single point with electric field gradients, 2 runs (18 atoms, spin-polarised): 35 s (288 k-points) and 44 s (640 k-points) on 16 vCPUs (AMD EPYC).", "r²SCAN single point (18 atoms, 432 k-points, spin-polarised): 57 s on 16 vCPUs (AMD EPYC).", "Together these used 36 vCPU-minutes."]}}